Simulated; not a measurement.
{"formula": "InO(OH)", "space_group": "P2_13", "property": "band gap", "method": {"name": "HSE06, without phonons or spin–orbit coupling, but for the values that name the coupling", "program": "dft", "known_error": "In our tests on 31 oxides and halides of Zn, Cd, Ga, In, Ge, Sn or Sb, HSE06's gap was nearly always narrower than the measured one, by 0.55 eV on average."}, "notes": ["HSE06's band edges were sought on its k-mesh, at points where the ground state's bands lie at or near their edges, and where its own levels pointed to a narrower gap. So a place that symmetry doesn't fix is usually taken from those bands, and is only rough.", "Coordinates of k are in the reciprocal axes of the conventional cell."], "values": {"band_gap_eV": 3.35, "gap_type": "indirect, but nearly direct", "valence_top_at": "near k = (0.32, 0, 0.18)", "conduction_bottom_at": "Γ", "least_direct_gap_eV": 3.37, "least_direct_gap_at": "Γ", "band_gap_with_spin_orbit_eV": 3.35}, "measured": ["Measured on InOOH (phase not stated): band gap 3.7 eV.", "Measured on InHO2 (Pmn21): optical gap 3.7 eV (at an unstated temperature, by diffuse reflectance, on a powder)."], "structure": {"cell": {"a": 5.343}, "sites": [["In", "4a", 0.011, 0.011, 0.011], ["O", "4a", 0.3628, 0.3628, 0.3628], ["O", "4a", 0.6355, 0.6355, 0.6355], ["H", "4a", 0.4742, 0.4742, 0.4742]], "relaxed_in": "r²SCAN", "starting_structure": "a calculated one from the Open Quantum Materials Database"}, "ground_state": {"method": "r²SCAN", "program": "dft", "energy_above_hull_meV_per_atom": 35, "band_gap_eV": 2.37, "magnetic_order": "none"}, "notes_on_the_results": {"notes": ["Spin–orbit coupling doesn't change the gap in r²SCAN on this structure, and so is taken not to change HSE06's.", "The remaining notes are on the crystal's structure and ground state.", "The crystal lies 35 meV per atom above another structure of this formula, a measured one (COD 1527723) in space group Pmn2_1."]}, "run_times": {"this_property": ["HSE06 single point with band energies (16 atoms, 54 k-points, bands at 3 k-points): 17 s on 16 vCPUs (AMD EPYC).", "r²SCAN+SOC single point with band energies (16 atoms, 54 k-points, with a search for the band edges over many further k-points): 14 s on 16 vCPUs (AMD EPYC).", "Together these used 8.3 vCPU-minutes.", "Of these, the runs added for a study of the band edges with spin–orbit coupling (methods run: r²SCAN+SOC) used 3.7 vCPU-minutes.", "A calculation may also rest on runs that weren't added for it."]}}